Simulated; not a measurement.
{"fragment": "SiHI", "formula": "SiHI", "face": "tetragonal WSi₂(112)", "about": "Part of a network of reactions for the thermal atomic layer deposition of WSi2 on itself. The slab was cut from the crystal at rev-vdW-DF2's lattice (a = 3.226, c = 7.858 Å), and is 8.4 Å thick, with its lowest 57% of atoms held and Si outermost. In rev-vdW-DF2 it had the lowest surface energy of 19 endings of 9 low-index faces that aren't polar, each in its smallest cell, at chemical potentials midway between those of the film's equilibria with its two neighbouring solids. In rev-vdW-DF2's tests of this slab with Cl, CO and an adatom, a finer k-mesh than the energies' moved an energy of adsorption by up to 0.005 eV (0.3%), a wider cell (where the site was the same) by 0.04 eV (2.4%), and more held layers by 0.09 eV (5.5%), where the percentages are of those energies' mean size. Its outer atoms shift off their symmetric places, in patterns that lie within 0.02 eV a cell of one another. The film is taken to be this form of the crystal, though it may grow in another, or be amorphous.", "method": "Plane-wave PAW DFT. rev-vdW-DF2 made the structures and vibrations, from starts that learned potentials proposed, and r²SCAN+rVV10, optB88-vdW and RPBE are single points on those structures. optB88-vdW is close kin to rev-vdW-DF2, so their agreement shows little, and RPBE has no dispersion, so it binds large fragments too weakly. A star marks what is adsorbed. Each fragment is alone in its cell on a clean face, where a film that grows is crowded and rough. Energies are electronic, with no zero-point energy unless they say so. The slab is W24Si60, with its lowest 48 atoms held, in a cell of 1.24 nm² by 25 Å, with a dipole correction. Its k-mesh is 2×2 shifted for structures and 3×3 for energies, which are extrapolated from a Gaussian smearing of 0.2 eV. Each energy had a search for lower electronic states. rev-vdW-DF2's also tested for a magnet, and the other methods have spin only where it found one. Free molecules and solids were relaxed in rev-vdW-DF2 too, in cells and meshes of their own, and each method has one cutoff for them and the slab. Atoms count as bonded within 1.22 times the sum of their covalent radii plus 0.1 Å, and hollows of different stacking aren't told apart. Wavenumbers are with the slab held still, so by the reduced mass the stretch of a bond to one of its atoms is too low, by up to about half where that atom is much the lighter.", "search": "The learned potential PET-MAD relaxed 40 starts, which were made by docking it at random sites. It then tried 16 changes to the lowest. Another learned potential relaxed 96 more starts. DFT relaxed 5 of the proposed structures.", "known_errors": ["Against 9 binding energies of H, O and small molecules on Ru, Rh and Ir, derived from measurements, the mean absolute error was 0.33 eV (29% of the mean size) in rev-vdW-DF2, 0.49 (43%) in r²SCAN+rVV10, 0.33 (29%) in optB88-vdW and 0.29 (25%) in RPBE. In rev-vdW-DF2, all of them were too strong. RPBE's error is mostly that of NH₃ and two alkanes, which it binds too weakly or not at all. In rev-vdW-DF2, 7 differences between them of over 0.2 eV (0.61 on average) were 25% off, and 100% had the right sign. So rev-vdW-DF2 missed our pass mark (0.2 eV and 25%, with differences under 50% off and 85% right in sign). Trends between faces are barely tested. No measured case had a halogen, a precursor or a large ligand, or was on Mo or a compound.", "A random 75 early fragments were searched again, about three times as hard and from another seed. In rev-vdW-DF2 that found a state over 0.1 eV lower (3% of a mean formation energy) in 6 of them, by at most 0.8 eV. The larger ones among them had had about 50 to 65 starts on PET-MAD, where later ones have 112."], "first_starts_that_became_something_else_on_PET-MAD": {"SiH* + I*": 1}, "formation_energy_eV": {"reaction": "SiH4(g) + HI(g) → SiHI* + 2 H2(g)", "rev-vdW-DF2": -1.63, "r²SCAN+rVV10": -1.75, "optB88-vdW": -1.59, "RPBE": -0.97, "range": "0.78 eV, 53% of their mean size (0.16 eV without RPBE)", "signs": "agree"}, "in_rev-vdW-DF2": {"bonded": "Si to 1 Si and 1 W", "bonds_to_the_slab_Å": {"Si1–Si(s)": [2.27], "Si1–W(s)": [2.56]}, "own_bonds_Å": {"Si1–H2": 1.5, "Si1–I3": 2.51}, "bader_charge_e": 0.02, "bader_charges_e": {"Si1": 1.13, "H2": -0.62, "I3": -0.48}, "work_function_eV": {"clean": 4.63, "with_it": 4.77}, "d_band_centre_of_the_bonded_atoms_when_clean_eV": -0.31, "largest_move_of_a_slab_atom_Å": 0.25, "wavenumbers_cm-1": "15 33 72 230 263 382 528 688 2113", "poses_and_their_eV_above_it_on_the_structures_mesh": [["Si to 1 Si and 1 W", 0.0], ["Si to 1 Si and 1 W", 0.03], ["Si to 2 Si and 1 W", 0.07], ["Si to 2 Si", 0.11]], "structure_Å": "Si1 0.00 0.00 1.33; H2 -0.95 0.85 2.12; I3 1.81 -0.63 2.95; W(s) 0.52 0.28 -1.16; Si(s) -0.94 -1.67 0.11"}, "run_times": ["a search for a fragment's poses with the learned potential PET-MAD (87 atoms): 123 s on 16 vCPUs (AMD EPYC).", "relaxations with a learned potential, and not DFT (87 atoms): 23 s on one shared H100.", "rev-vdW-DF2 relaxation of a slab, 6 runs (84 to 87 atoms): 26 to 162 s each on 16 vCPUs (AMD EPYC, Intel Xeon).", "rev-vdW-DF2 single point on a slab, with a search for lower electronic states, 3 runs (84 to 87 atoms): 16 to 276 s each on 16 vCPUs (AMD EPYC, Intel Xeon).", "r²SCAN+rVV10 single point on a slab, with a search for lower electronic states, 2 runs (84 to 87 atoms): 82 to 96 s each on 16 vCPUs (AMD EPYC).", "optB88-vdW single point on a slab, with a search for lower electronic states, 2 runs (84 to 87 atoms): 29 to 57 s each on 16 vCPUs (AMD EPYC, Intel Xeon).", "RPBE single point on a slab, with a search for lower electronic states, 2 runs (84 to 87 atoms): 19 to 31 s each on 16 vCPUs (AMD EPYC).", "rev-vdW-DF2 force constants of an adsorbate by finite differences in the DFT code (87 atoms): 236 s on 16 vCPUs (Intel Xeon)."]}